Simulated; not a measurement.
{"formula": "Na2WO4", "space_group": "Fd-3m", "property": "the electronic and static permittivities, Born charges and optical vibrations at Γ", "method": {"name": "the dielectric response, starting from the crystal as relaxed in r²SCAN0", "program": "our DFT code", "run_in": "r²SCAN0", "as_run": ["Our DFT code calculated the response to a field and the vibrations at Γ by perturbation theory in r²SCAN0, for the relaxed crystal. The force constants come from a coarser k-mesh than usual, and are corrected by the change that r²SCAN shows between the two."], "by_quantity": ["birefringence: r²SCAN0, of the electrons alone, at long wavelengths; in size", "refractive index: r²SCAN0, of the electrons alone, at long wavelengths"], "in_general": "Perturbation theory gives the electronic permittivity and, except in most magnets, the Born charges. Where it can't take the ground state's functional, another stands in. Harmonic vibrations give the ions' part. Against measurements, r²SCAN's electronic permittivity was typically 5% off (HSE06's 2%), at worst 31% high or 66% low, and the top frequency 3%. Across 120 crystals, r²SCAN's static permittivity was typically 4% off below 20, and 21% above. Our DFT code gives the electrons' response and force constants. A repeat uses VASP. Our own scripts take slopes where runs give only forces or Berry phases, impose symmetry and sum rules, find the modes, and apply Gonze and Lee's formulas."}, "notes": ["Our DFT code calculated the response to a field and the vibrations at Γ by perturbation theory in r²SCAN0, for the relaxed crystal. The force constants come from a coarser k-mesh than usual, and are corrected by the change that r²SCAN shows between the two."], "structure": {"origin_choice": 2, "cell": {"a": 9.051}, "sites": [["Na", "16c", 0, 0, 0], ["W", "8b", 0.375, 0.375, 0.375], ["O", "32e", 0.2621, 0.2621, 0.2621]], "relaxed_in": "r²SCAN0", "starting_structure": "a measured one from the Crystallography Open Database"}, "values": {"electronic_permittivity": 2.61, "static_permittivity": 5.6, "refractive_index": 1.616, "birefringence": 0, "lowest_optical_vibration_at_Γ_in_cm⁻¹": 97, "highest_vibration_at_Γ_without_the_longitudinal_shift_in_cm⁻¹": 984, "highest_vibration_at_Γ_with_the_longitudinal_shift_in_cm⁻¹": 984}, "notes_on_the_results": {"notes": ["Electronic permittivity ε∞, with the ions held: 2.61. Well below the gap and above the vibrations, the mean gives a refractive index of 1.616.", "Born charges in e, as means over directions: Na +1.22 (principal values +0.80, +1.43 and +1.43), W +3.59, O −1.51 (principal values −2.65, −0.94 and −0.94).", "Static permittivity, with the ions free and the cell held: 5.60. Of the 2.99 that the ions add to the mean, 1.05 comes from the vibration at 231 cm⁻¹ (kinetic energy 95% Na), 0.74 from that at 171 cm⁻¹ (82% Na and 15% W) and 0.72 from that at 306 cm⁻¹ (84% O). The polar vibrations' mean frequency, weighted by what each adds and taken over inverse squares, is 237 cm⁻¹.", "Optical vibrations at Γ, without the longitudinal shift, in cm⁻¹: 97 (×3), 135 (×3), 171* (×3), 176 (×3), 208 (×2), 231* (×3), 245 (×3), 287, 306* (×3), 325 (×2), 395 (×3), 400 (×2), 841 (×3), 859* (×3), 978, 984. Those marked * are infrared-active. The lowest one's kinetic energy is 82% W and 18% O, and the highest one's 100% O. With the field that a long polar wave brings, the polar vibrations reach 939 cm⁻¹ at most, so the highest frequency is still the 984 of one that isn't polar."]}, "run_times": {"this_calculation": ["Our DFT code, r²SCAN0 DFPT Γ-point phonons with their ground state (14 atoms, 3×3×3 k-mesh): 2.4 min on 16 vCPUs (AMD EPYC).", "Our DFT code, r²SCAN DFPT Γ-point phonons with their ground state (14 atoms, 3×3×3 k-mesh): 54 s on 4 vCPUs (AMD EPYC).", "Our DFT code, r²SCAN DFPT Γ-point phonons with their ground state (14 atoms, 4×4×4 k-mesh): 48 s on 16 vCPUs (Intel Xeon).", "Our DFT code, r²SCAN0 single point (14 atoms, 16 k-points): 18 s on 16 vCPUs (Intel Xeon).", "Our DFT code, r²SCAN0 DFPT permittivity and Born charges with their ground state (14 atoms, 16 k-points): 58 s on 16 vCPUs (AMD EPYC).", "Together these used 75 vCPU-minutes."]}}